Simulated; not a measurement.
{"formula": "Hf6ZnIn2", "space_group": "P-62m", "property": "electric field gradients and quadrupole couplings", "method": {"name": "r²SCAN", "program": "dft", "known_error": "In our tests on 74 crystals, 83 quadrupole couplings of various elements lay typically 10% from the measured ones, and within 25% four times in five, though small ones can be far off."}, "notes": ["The gradients are for atoms at rest. Vzz is the tensor's principal value of largest size. A coupling is the size of eQVzz/h, for the isotope's tabulated quadrupole moment Q (Stone, IAEA, INDC(NDS)-0833, 2021). A site's number counts its element's sites in the structure's order.", "Spin–orbit coupling is left out, which can move the gradients at and beside Hf and In. In our tests it moved some heavy elements' by next to nothing, and Bi's in Bi₂Se₃ by over half."], "caution": "Some of these results are doubtful; see the notes after them.", "structure": {"cell": {"a": 8.002, "c": 3.446}, "sites": [["Hf", "3f", 0.3867, 0, 0], ["Hf", "3g", 0.7402, 0, 0.5], ["Zn", "1a", 0, 0, 0], ["In", "2d", "1/3", "2/3", 0.5]], "relaxed_in": "r²SCAN", "starting_structure": "a calculated one from the Alexandria database"}, "values": {"sites": {"Hf1": {"Vzz_1e21_V_per_m2": -17.9, "asymmetry": 0.95, "isotope": "177Hf", "quadrupole_coupling_size_MHz": 1461, "highest_NQR_line_MHz": 283}, "Hf2": {"Vzz_1e21_V_per_m2": -10.5, "asymmetry": 0.07, "isotope": "177Hf", "quadrupole_coupling_size_MHz": 855, "highest_NQR_line_MHz": 183}, "Zn": {"Vzz_1e21_V_per_m2": 3.04, "asymmetry": 0.0, "isotope": "67Zn", "quadrupole_coupling_size_MHz": 8.97, "highest_NQR_line_MHz": 2.69}, "In": {"Vzz_1e21_V_per_m2": 17.7, "asymmetry": 0.0, "Vzz_axis": "along c", "isotope": "115In", "quadrupole_coupling_size_MHz": 331, "highest_NQR_line_MHz": 55.1}}}, "ground_state": {"method": "r²SCAN", "program": "dft", "energy_above_hull_meV_per_atom": 40, "magnetic_order": "none"}, "notes_on_the_results": {"notes": ["By Löwdin's projections, In's p orbital along the axis of Vzz holds 0.72 electrons, and the two across it 0.97 each on average. These counts move charge from anions to cations, so they compare only between sites with like neighbours, and to about 0.03 electron. In our tests such counts followed large changes of a gradient, but not always those of about 10%.", "At Hf1, Hf2 and Zn, a coarser mesh of k-points may change the gradient by up to a quarter, or by 0.04 × 10²¹ V/m² where it is small.", "Where the asymmetry is near 1, Vzz's sign and axis say little."]}, "run_times": {"this_property": ["r²SCAN single point with electric field gradients (9 atoms, 2,400 k-points): 80 s on 16 vCPUs (Intel Xeon).", "r²SCAN single point with electric field gradients (9 atoms, 1,152 k-points): 3.3 min on 4 vCPUs (Intel Xeon).", "r²SCAN single point (9 atoms, 686 k-points): 2.4 min on 4 vCPUs (Intel Xeon).", "Together these used 44 vCPU-minutes."]}}